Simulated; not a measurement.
{"material": "amorphous Ge₁₆Se₇₅Te₉", "family": "infrared chalcogenide glasses", "design": {"base": "Se", "second": "Te", "second_percent": 9, "third": "Ge", "third_percent": 16, "fourth": null, "fourth_percent": 0}, "nominal_atomic_percent": {"Ge": 16.0, "Se": 75.0, "Te": 9.0}, "method": "One cell of this glass, which learned potentials quenched from the melt and DFT then relaxed. One cell's values scatter about the glass's. The melts were cooled under a load, which was chosen to bring six trial glasses near their measured densities. So fast a quench leaves more disorder than a real glass has, and the composition may really crystallise or unmix. VASP then calculated the cells in r²SCAN+rVV10 at one k-point, without spin. A cell counts as relaxed if no force is over 0.15 eV/Å. A learned potential proposes how the ions follow a strain or a field, and directions in which it slides are pinned. That can leave one cell's modulus a fifth too high. The moduli are Voigt's averages, an upper bound. Neighbours are counted within 0.4 Å of the sum of their covalent radii but not across four-membered rings, and their means are over the atoms. The mean bond length averages each kind of bond's median. The formation energy is from the elements' crystals and molecules, whose runs had their own cutoff and k-meshes, with no correction. The electrons' responses are plain r²SCAN's. The spectrum is of independent electrons on a finer mesh, with the empty bands raised by HSE06's shift. Tauc's line is fitted where α is 100,000 to 400,000 per cm. The index is at 1550 nm, from that spectrum alone. The index leaves out the defects' absorption, below the Tauc gap or under 0.25 eV in r²SCAN. A nearly gapless cell's index can be a fifth from the others'.", "check_against_measurements": {"summary": "Against measurements on chalcogenide films and glasses, this method's mean error, and its root-mean-square error in a change, were: density 3% low and 4% (32 cases, and 1 with no value); Young's modulus 14% low and 20% (32 cases); index 7% high and 11% (18 cases); dielectric constant κ 4% high and 24% (8 cases, and 2 with no value); Tauc gap 22% low and 29% (27 cases). Over amorphous materials of all sorts, they were 1% high and 2% for 50 bond lengths, and 1% high and 13% for 53 coordination numbers. Between like materials the Tauc gap did no better than predicting no change. There were too few cases to judge dielectric constant κ. No formation energy or thermal conductivity was compared.", "properties": {"density": {"bar": "met", "least_change_taken_as_resolved": "10%"}, "Young's modulus": {"bar": "missed, with an error in a change of 20%, against a bar of 13% and 44% for predicting no change", "least_change_taken_as_resolved": "22%"}, "refractive index": {"bar": "missed, with an error in a change of 11%, against a bar of 3.5% and 22% for predicting no change", "least_change_taken_as_resolved": "13%"}, "mean bond length": {"bar": "missed, with an error in a change of 2.7% among films, against a bar of 2% and 22% for predicting no change", "least_change_taken_as_resolved": "4%"}, "mean coordination number": {"bar": "missed, with an error in a change of 13% (15% among films), against a bar of 10% and 69% for predicting no change", "least_change_taken_as_resolved": "17%"}}, "failed": {"Tauc gap, between like materials": "an error in a change of 29%, against a bar of 9% and 24% for predicting no change"}}, "atoms_in_the_cell": {"Ge": 16, "Se": 75, "Te": 9}, "density_g_per_cm3": 4.434, "youngs_modulus_gpa": 15.733, "mean_coordination": 2.34, "mean_bond_length_angstrom": 2.407, "formation_energy_ev_per_atom": -0.059, "refractive_index": 2.687, "tauc_gap_ev": 1.498, "bulk_modulus_gpa": 12.152, "shear_modulus_gpa": 6.126, "electronic_dielectric_constant": 7.53, "hse06_gap_between_levels_at_gamma_ev": 0.868, "failures": ["It gave no ions' response. The learned potential, which proposes the ions' moves, kept sliding into other minima."], "structure_from_the_learned_potential": {"cubic_cell_side_angstrom": 14.558, "positions_angstrom": {"Ge": [[0.254, 11.756, 5.14], [10.288, 7.97, 0.787], [0.614, 8.497, 3.556], [5.849, 3.944, 4.042], [11.989, 3.153, 10.076], [8.95, 1.654, 9.488], [12.919, 9.155, 6.433], [9.359, 9.181, 6.051], [8.994, 12.093, 5.438], [10.832, 3.029, 6.657], [3.346, 3.372, 7.384], [12.238, 6.008, 8.07], [14.423, 5.071, 1.091], [9.838, 0.205, 4.018], [8.368, 5.029, 1.904], [12.331, 10.256, 13.728]], "Se": [[11.366, 5.271, 5.993], [3.423, 3.892, 9.711], [7.367, 12.48, 1.044], [11.303, 2.001, 4.576], [1.518, 2.212, 2.873], [5.188, 1.953, 6.885], [0.329, 4.34, 6.259], [14.073, 6.407, 3.057], [7.054, 14.067, 13.773], [1.269, 2.295, 6.943], [1.116, 8.885, 13.477], [2.655, 0.121, 8.54], [9.121, 7.223, 13.357], [4.784, 9.119, 12.036], [10.943, 12.679, 4.247], [4.648, 1.172, 0.831], [11.309, 8.783, 4.728], [13.928, 2.996, 2.172], [6.084, 9.733, 8.306], [4.3, 8.377, 7.645], [10.504, 2.445, 0.987], [7.113, 11.932, 10.623], [12.706, 5.151, 13.963], [8.184, 3.649, 3.833], [8.762, 3.664, 14.553], [8.255, 9.337, 12.787], [3.892, 12.463, 5.856], [10.246, 6.309, 2.49], [8.548, 7.213, 7.134], [12.348, 1.926, 8.087], [12.078, 8.332, 8.473], [4.043, 12.793, 8.187], [4.424, 9.424, 3.056], [2.73, 7.952, 2.545], [14.207, 10.619, 3.066], [1.977, 5.303, 0.062], [0.024, 14.05, 4.971], [11.988, 13.606, 11.281], [12.618, 11.539, 10.412], [14.088, 3.139, 11.158], [1.103, 9.194, 9.565], [4.214, 13.244, 11.437], [4.942, 4.536, 1.941], [0.823, 13.874, 9.695], [12.605, 8.217, 0.328], [5.615, 5.585, 5.697], [2.326, 10.734, 5.8], [9.462, 14.013, 8.778], [8.442, 12.956, 12.271], [11.315, 9.96, 11.556], [7.753, 10.233, 4.633], [3.279, 5.266, 5.909], [13.142, 2.91, 13.281], [3.831, 11.425, 1.763], [11.012, 5.304, 9.938], [9.654, 11.046, 7.497], [3.077, 14.063, 0.323], [3.065, 7.802, 9.543], [10.33, 2.107, 11.39], [4.768, 1.88, 4.576], [6.41, 6.332, 1.582], [9.484, 9.962, 1.684], [14.514, 5.365, 8.349], [9.452, 0.462, 1.652], [14.496, 11.151, 13.518], [2.017, 3.19, 13.439], [7.851, 14.178, 5.236], [6.761, 1.77, 10.399], [7.712, 8.225, 9.08], [6.23, 9.585, 13.879], [5.626, 12.687, 2.558], [7.154, 13.472, 8.794], [0.441, 8.089, 5.917], [13.249, 11.419, 6.895], [8.672, 3.094, 7.595]], "Te": [[13.044, 13.772, 13.638], [7.172, 4.188, 11.229], [4.443, 2.643, 13.305], [0.173, 7.77, 11.394], [3.1, 10.989, 12.292], [1.924, 14.157, 12.114], [1.395, 14.28, 2.63], [5.432, 5.48, 9.526], [11.01, 11.918, 0.594]]}}, "structure_relaxed_by_dft": {"cubic_cell_side_angstrom": 14.555, "positions_angstrom": {"Ge": [[0.239, 11.712, 5.045], [10.267, 8.243, 0.944], [0.632, 8.408, 3.673], [5.877, 3.901, 4.037], [11.948, 3.177, 10.195], [8.948, 1.674, 9.559], [12.987, 9.183, 6.525], [9.416, 9.13, 6.104], [8.976, 12.052, 5.445], [10.783, 3.078, 6.756], [3.255, 3.357, 7.25], [12.23, 6.038, 8.159], [14.447, 5.052, 1.228], [9.762, 0.238, 4.094], [8.316, 5.152, 1.887], [12.561, 10.202, 13.821]], "Se": [[11.334, 5.312, 6.081], [3.245, 3.895, 9.567], [7.297, 12.568, 1.013], [11.267, 2.0, 4.697], [1.587, 2.049, 2.694], [5.166, 1.987, 6.91], [0.228, 4.306, 6.268], [14.071, 6.326, 3.219], [7.024, 14.095, 13.695], [1.183, 2.249, 6.871], [1.199, 8.611, 13.687], [2.746, 0.026, 8.708], [9.073, 7.557, 13.526], [4.833, 9.243, 11.888], [10.9, 12.712, 4.234], [4.343, 0.964, 0.57], [11.4, 8.806, 4.8], [13.979, 2.979, 2.347], [5.844, 9.755, 8.114], [4.077, 8.3, 7.571], [10.57, 2.539, 1.163], [7.467, 11.834, 10.643], [12.739, 5.157, 14.085], [8.236, 3.8, 3.851], [8.955, 3.804, 0.036], [8.263, 9.706, 12.976], [3.77, 12.822, 5.634], [9.916, 6.688, 2.713], [8.492, 7.212, 7.203], [12.29, 1.958, 8.189], [12.074, 8.374, 8.547], [4.174, 12.849, 7.934], [4.475, 9.232, 3.068], [2.766, 7.73, 2.735], [14.112, 10.457, 3.087], [2.054, 5.45, 0.314], [14.445, 13.984, 4.701], [12.222, 13.518, 11.165], [12.696, 11.334, 10.446], [14.03, 3.056, 11.305], [0.985, 8.988, 9.819], [4.359, 13.375, 11.274], [4.953, 4.228, 1.891], [0.847, 13.637, 9.562], [12.614, 8.214, 0.553], [5.48, 5.602, 5.604], [2.458, 10.901, 5.467], [9.569, 14.096, 8.727], [8.595, 13.038, 12.31], [11.395, 9.864, 11.744], [7.821, 10.13, 4.614], [3.134, 5.23, 5.752], [13.006, 2.878, 13.416], [3.821, 11.006, 1.561], [11.021, 5.348, 10.059], [9.658, 11.024, 7.508], [2.873, 13.735, 14.48], [3.033, 7.702, 9.558], [10.288, 2.121, 11.499], [4.899, 1.791, 4.588], [6.211, 6.147, 1.382], [9.738, 10.369, 1.837], [14.5, 5.333, 8.386], [9.409, 0.57, 1.726], [0.282, 10.821, 13.511], [2.084, 3.789, 13.154], [7.779, 14.112, 5.294], [6.732, 1.642, 10.431], [7.495, 8.341, 9.0], [6.086, 9.838, 13.828], [5.372, 12.598, 2.32], [7.312, 13.414, 8.86], [0.525, 8.113, 6.05], [13.382, 11.461, 6.943], [8.64, 3.182, 7.718]], "Te": [[13.605, 13.904, 13.293], [6.934, 4.068, 11.308], [4.328, 2.635, 13.222], [0.207, 7.442, 11.628], [3.159, 11.156, 11.541], [1.823, 14.304, 12.081], [1.079, 14.177, 2.332], [5.365, 5.355, 9.461], [11.366, 12.035, 0.621]]}}, "run_times": ["melt and quench on a learned NEP in LAMMPS, and an anneal on PET-MAD-S 1.6, 6 runs (100 atoms): 1,077 to 1,270 s each on 4 vCPUs (AMD EPYC).", "r²SCAN+rVV10 relaxation in VASP, 6 runs (100 atoms): 763 to 1,814 s each on 16 vCPUs (AMD EPYC).", "r²SCAN response to a field in VASP, 4 runs (100 atoms): 1,074 to 2,493 s each on 16 vCPUs (AMD EPYC, Intel Xeon).", "r²SCAN+rVV10 force constants in VASP, 3 runs (100 atoms): 418 to 681 s each on 16 vCPUs (AMD EPYC, Intel Xeon).", "r²SCAN+rVV10 elastic constants in VASP, 6 runs (100 atoms): 779 to 1,997 s each on 16 vCPUs (AMD EPYC, Intel Xeon).", "HSE06 levels in VASP, 4 runs (100 atoms): 162 to 268 s each on 16 vCPUs (AMD EPYC).", "r²SCAN optical spectrum in VASP, 4 runs (100 atoms): 492 to 1,013 s each on 16 vCPUs (AMD EPYC, Intel Xeon).", "r²SCAN+rVV10 force constants in VASP, with no result: 333 s on 16 vCPUs (AMD EPYC)."]}